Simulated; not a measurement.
{"formula": "FeCoIr2", "space_group": "P4/mmm", "property": "orbital make-up of the electronic states", "method": {"name": "r²SCAN, with Löwdin's projections of the states", "program": "our DFT code", "known_error": "In our tests on 61 crystals, our DFT code and VASP agreed within 0.05 eV on a centre and 1 point on a share nine times in ten, but another choice of orbitals often changes a share by 10 to 60% of itself, and typically moves a centre by 0.1 eV, or by 0.3 for an early metal's d and 0.7 for a metal's p."}, "notes": ["Our DFT code projects the states on free atoms' orbitals, made orthogonal by Löwdin's method, and our own script averages over energy, so counts and shares are approximate.", "A shell's centre is the mean energy of the middle 80% of its filled states, over all its element's atoms, and its marks are the means around their 10% and 90% points. Its count includes its share of the bonds, so a formally empty shell has one too.", "Energies are from the Fermi level, and states are counted down to −12 eV. A shell may have gaps between its marks, so its centre is a mean and needn't be a level. Weight in a distant band can pull a mark far out, and the centre too.", "Densities of states are of both spins, and are converged to about 5%, except beside narrow peaks and in dips. Those at the Fermi level are averaged over about 0.1 eV, so beside a steep edge they take in its tail.", "The rest of the states lies in shells that aren't named, such as most elements' outer s, or in no orbital, as between the atoms. Most metals' empty p shells aren't projected on, so their neighbours' counts and shares take in part of that weight.", "These states are calculated without spin–orbit coupling, which would split Ir 5d.", "The remaining notes are on the crystal's structure and ground state.", "r²SCAN puts the magnetic metals Cr, Fe and Co too low in energy beside many of their compounds, so one that has been made can seem unstable, most of all where that element is among its competing phases.", "r²SCAN can give a metal moments that are too large, or that the real one lacks, and can choose the wrong order."], "caution": "The crystal's structure or ground state is in some doubt; see the notes after the results.", "structure": {"cell": {"a": 3.859, "c": 3.503}, "sites": [["Fe", "1a", 0, 0, 0], ["Co", "1c", 0.5, 0.5, 0], ["Ir", "2e", 0, 0.5, 0.5]], "relaxed_in": "r²SCAN", "starting_structure": "a calculated one from the Alexandria database"}, "values": {"filled_shells": {"Fe 3d": {"electrons_per_atom": 6.5, "centre_eV": -3.61, "lower_mark_eV": -5.8, "upper_mark_eV": -1.1}, "Co 3d": {"electrons_per_atom": 7.6, "centre_eV": -3.02, "lower_mark_eV": -5.4, "upper_mark_eV": -0.8}, "Ir 5d": {"electrons_per_atom": 8.1, "centre_eV": -3.36, "lower_mark_eV": -6.0, "upper_mark_eV": -0.7}}, "states_at_the_fermi_level_per_eV_per_atom": 0.61, "mean_states_per_eV_per_atom_in_ranges_from_the_fermi_level": {"−1.5 to 0 eV": 1.09, "−0.3 to 0 eV": 0.8, "0 to 0.3 eV": 0.67, "0 to 1.5 eV": 1.0}, "shares_at_the_fermi_level_percent": {"Ir 5d": 49, "Co 3d": 29, "Fe 3d": 12, "the rest": 10}, "states_at_the_fermi_level_per_eV_per_atom_of_its_element": {"Fe 3d": 0.29, "Co 3d": 0.72, "Ir 5d": 0.59}}, "ground_state": {"method": "r²SCAN", "program": "our DFT code", "energy_above_hull_meV_per_atom": 64, "magnetic_order": "antiferromagnetic"}, "notes_on_the_results": {"notes": ["Within 1.5 eV of the Fermi level the density of states, per eV and atom and averaged over about 0.1 eV, is highest (1.69) at the upper end of that range. Within 1.5 eV of the Fermi level it is lowest (0.61) at the Fermi level.", "The remaining notes are on the crystal's structure and ground state.", "In its magnetic order, a distortion strains the crystal by up to 0.4%, which is averaged out in the structure that is given."]}, "run_times": {"this_property": ["Our DFT code, r²SCAN single point with density of states (8 atoms, 490 k-points, 2,736-point k-mesh for the density of states, spin-polarised): 25 s on 16 vCPUs (AMD EPYC)."]}}